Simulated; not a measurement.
{"defect": "Zn in place of Si", "place": "5.3 Å into the amorphous SiO₂ from interface 1, amorphous InGaZnO₄ under amorphous SiO₂", "stack": "amorphous SiO₂ on amorphous InGaZnO₄", "series": ["Zn on the Si site of amorphous SiO₂ in a stack of amorphous SiO₂ on amorphous InGaZnO₄, by its depth at interface 1, amorphous InGaZnO₄ under amorphous SiO₂"], "model": "The clean cell has 245 atoms and is 11.0 × 11.0 Å in the plane. It repeats 14 Å of amorphous InGaZnO₄ and 12 Å of amorphous SiO₂, with no vacuum. The periodic stack has 14 Å of amorphous InGaZnO₄ and 12 Å of amorphous SiO₂, with two abrupt interfaces and no hydrogen. Both glasses were melted and quenched together, with walls to keep their cations from mixing, on the learned potential NEP89, and then annealed on the learned potential PET-MAD, while a restraint kept the layers from polarising along the normal. This one was chosen from 8 that r²SCAN relaxed, by their energies, gaps, built-in fields and odd coordinations. r²SCAN aged it by keeping whichever of 644 local disturbances lowered it, and relaxed its atoms and its period at a fixed area. The disorder of so small a cell leaves a built-in field of about 0.6 V/nm in the amorphous SiO₂, in r²SCAN. It is one model of many possible local structures.", "method": "Plane-wave PAW DFT in our DFT code, with waves that fade out about a cutoff of 510 eV and end at 561, the one k-point (¼, ¼, ¼) and 0.01 eV of Gaussian smearing. The meta-GGA r²SCAN and the screened hybrid HSE06 each relaxed all the atoms, at a fixed lattice. The learned potential PET-MAD, which knows no charge, relaxed 90 starts near this site and proposed 26 forms. Rough neutral single points, and then the relaxed states' orbitals, suggested which charges could be stable with the Fermi level between about -0.7 and 4.2 eV on HSE06's scale below. No charge past ±4 was tried, nor past ±2 in a cell that differs from the clean one only by an O atom or an added H. r²SCAN relaxed the likeliest forms, and some that were built by rule, with the charge +4, +3, +2, +1, 0, −1 or −2. In each charge that it held, it also relaxed any new form among the lowest two that another learned potential found from those forms and 32 or more distortions. That search had two rounds, whose starts and forms are counted together, repeats included. The second had more and other distortions, and handed up to twice as many forms to r²SCAN. HSE06 relaxed the lowest of them and further starts, with the charge 0, −1 or −2. Each charge's lowest state was then solved again, in every functional, with a free spin and a search for lower electronic states. A charge counts only if it stays at the defect. Its periodic images are removed by this study's own solution of Komsa and Pasquarello's model, with a Gaussian charge and a fitted dipole between layers of calculated permittivity, lined up at the far atoms. As a check, HSE06 relaxed each state again in a cell of twice the area, without that search. A layer's band edges are calculated apart, in the same functional on a k-mesh, and lined up by the potential at its inner atoms. They are the bulk material's, and lack a thin layer's confinement, though a monolayer's are those of the lone sheet. A crystal's have r²SCAN's shift from spin–orbit coupling, which nothing else has, and a glass's lie in the tails of its bands. No energy has vibrations or temperature.", "known_errors": "Against 10 measured levels of dangling bonds at Si and SiC under SiO₂, HSE06 was 0.58 eV off on average (28% of the gap). That failed our check, as it did no better between like cases than predicting no change. On Si its +1/0 levels were on average 0.31 eV too low (28%), and its 0/−1 levels 0.13 eV too high (12%). On SiC those of a C adatom over a second-layer C, which may not be the measured centre, were 2.01 eV too high (62%). Against 46 measured levels of main-group defects in bulk crystals, placed in the middle of such stacks' channels, HSE06 gave a value for 43, and was 0.13 eV off on average (7% of the gap). That missed our marks, but beat predicting no change between like cases. Against 24 measured levels of transition metals placed likewise, HSE06 was 0.18 eV off on average (13% of the gap). That passed our check. Against 9 measured levels in insulators, which are less surely assigned, HSE06 gave a value for 7, and was 0.54 eV off on average (8% of the insulator's calculated gap), mostly too low. That missed our marks, but beat predicting no change between like cases. Against 36 measured valence offsets at insulators, HSE06 was 0.73 eV off on average (36% of their size), mostly too low. That missed our marks, but beat predicting no change between like cases. HSE06's isotropic hyperfine couplings were a median of 22% from 9 measured ones. That missed our marks, but beat predicting no change between like cases. This stack's HSE06 barrier for holes from amorphous InGaZnO₄ into amorphous SiO₂, as a mean over its interfaces, is 0.81 eV (51%) under one laboratory's measurement. A 4×4 k-mesh moved r²SCAN's formation energies of seven defects by up to 0.03 eV (about 1%) in a stack on Si that is 12 Å wide, and a Si vacancy's by 0.18 eV (about 5%) in one of 11 Å. The search for forms had one round unless the method says two, and it can miss a lower one, above all in a glass. After one round, a harder search put some charge over 0.1 eV lower in r²SCAN in 18 of 70 random defects, by 0.55 eV on average (19% of those formation energies) and up to 1.3. After two, a third round did so in 8 of 50 others, by 0.47 eV on average (23% of those formation energies) and up to 1.0. A state with fewer than two unpaired electrons had our DFT code's light search for lower electronic states, and its standard one lowered none of 180 such states. In 139 defects, VASP's r²SCAN levels on the same structures differed by 0.02 eV on average (0.8% of the first layer's HSE06 gap).", "notes": ["In HSE06's charge 0 the stack's own anions have bonded to each other (O77–O80), which takes two holes. A level that makes such a bond may be the stack's own, and the search reaches it beside only some defects.", "The defect may have further levels in its own layer's wider gap, since a charge whose orbital lies in the bands of amorphous InGaZnO₄ can't be kept on it here."], "conventions": "Edges, levels and orbitals count from each functional's own valence edge of amorphous InGaZnO₄, where that layer comes nearest to the defect. A formation energy has the Fermi level there, and exchanges atoms with hcp Zn and Si. A solid element has its r²SCAN structure, a dense k-mesh, and no spin unless it's Cr, Mn, Fe, Co or Ni. A hybrid's energy for a metal is a doubtful zero, as the program often warned there of an unstable state, and its search lowered Co and Ni by 0.1 to 0.3 eV an atom. Atoms keep their numbers in the clean stack. The near atoms' places count from the defect's centre, with z across the layers. Each is at its periodic image nearest that, so a bond may cross the cell's edge. An IAO charge is an atom's charge in our DFT code's intrinsic atomic orbitals. A distortion includes any shift of whole layers against each other, which so small a cell can exaggerate.", "the_site_in_the_clean_stack_in_HSE06": {"atoms": [{"atom": "Si159", "bonds_angstrom": ["O 1.600", "O 1.608", "O 1.615", "O 1.619"], "bond_angles_degrees": [107.3, 107.9, 108.3, 110.4, 111.0, 111.7], "iao_charge": 1.84}]}, "band_edges_eV": {"HSE06": {"amorphous InGaZnO₄": {"valence": 0.0, "conduction": 2.62}, "amorphous SiO₂": {"valence": -0.73, "conduction": 6.74}}, "HISS": {"amorphous InGaZnO₄": {"valence": 0.0, "conduction": 3.55}, "amorphous SiO₂": {"valence": -0.88, "conduction": 7.66}}, "TASK": {"amorphous InGaZnO₄": {"valence": 0.0, "conduction": 2.47}, "amorphous SiO₂": {"valence": -0.94, "conduction": 7.56}}, "r²SCAN": {"amorphous InGaZnO₄": {"valence": 0.0, "conduction": 1.51}, "amorphous SiO₂": {"valence": -0.76, "conduction": 5.6}}}, "lowest held charges as the Fermi level rises through the gap of amorphous InGaZnO₄": {"HSE06": ["0", "−2"], "HISS": ["0", "−2"], "TASK": ["0", "−1", "−2"], "r²SCAN": ["0", "−1"]}, "charge_transition_levels": [{"charges": "0/−1", "eV": {"HSE06": 2.55, "HISS": 3.26, "TASK": 0.96, "r²SCAN": 1.15}, "against amorphous InGaZnO₄": {"in the gap": ["HSE06", "HISS", "TASK", "r²SCAN"]}, "in_HSE06": {"both_charges_can_be_the_lowest": false, "mass_weighted_distortion_angstrom_root_u": 17.2, "note": "The two charges differ in their bonds, so the distortion and any relaxation energy include that rebonding, which may have a barrier.", "from the edges of amorphous InGaZnO₄, eV": {"over_valence": 2.55, "under_conduction": 0.07}, "from the edges of amorphous SiO₂, eV": {"over_valence": 3.28, "under_conduction": 4.19}, "at the fixed atoms of charge −1": {"vertical_level_eV": 0.36, "relaxation_energy_eV": 2.19}, "eV in a cell of twice the area": 2.5}}, {"charges": "0/−2", "eV": {"HSE06": 2.53, "HISS": 3.08, "TASK": 1.34, "r²SCAN": 1.55}, "against amorphous InGaZnO₄": {"in the gap": ["HSE06", "HISS", "TASK"], "over the conduction edge": ["r²SCAN"]}, "in_HSE06": {"both_charges_can_be_the_lowest": true, "mass_weighted_distortion_angstrom_root_u": 15.2, "note": "The two charges differ in their bonds, so the distortion and any relaxation energy include that rebonding, which may have a barrier.", "from the edges of amorphous InGaZnO₄, eV": {"over_valence": 2.53, "under_conduction": 0.1}, "from the edges of amorphous SiO₂, eV": {"over_valence": 3.25, "under_conduction": 4.22}, "eV in a cell of twice the area": 2.54}}, {"charges": "−1/−2", "eV": {"HSE06": 2.5, "HISS": 2.9, "TASK": 1.72, "r²SCAN": 1.94}, "against amorphous InGaZnO₄": {"in the gap": ["HSE06", "HISS", "TASK"], "over the conduction edge": ["r²SCAN"]}, "in_HSE06": {"both_charges_can_be_the_lowest": false, "from the edges of amorphous InGaZnO₄, eV": {"over_valence": 2.5, "under_conduction": 0.13}, "from the edges of amorphous SiO₂, eV": {"over_valence": 3.23, "under_conduction": 4.25}, "at the fixed atoms of charge −2": {"vertical_level_eV": 1.55, "relaxation_energy_eV": 0.95}, "eV in a cell of twice the area": 2.59}}], "U = E(q+1) + E(q−1) − 2E(q), in eV, by q": {"−1": {"HSE06": -0.06, "HISS": -0.37, "TASK": 0.76, "r²SCAN": 0.78}}, "charge_states": [{"charge": "0", "formation_energy_eV": {"HSE06": 8.8, "HISS": 9.25, "r²SCAN": 8.89}, "in_HSE06": {"net_spin_moment_mu_B": 0, "atoms": [{"atom": "Zn246", "bonds_angstrom": {"O97": 1.743, "O215": 1.75}, "bond_angles_degrees": [176.6], "iao_charge": 1.48}], "new_bonds_angstrom": {"O77–O80": 1.44, "O97–Zn246": 1.74, "O215–Zn246": 1.75}, "largest_move_of_a_host_atom_angstrom": {"within 5 Å": 0.81, "beyond": 0.39}, "included_correction_for_periodic_images_eV": 0.0, "near_atoms_angstrom": {"Zn246": [0.0, 0.0, 0.0], "O97": [0.46, -0.79, -1.48], "O215": [-0.52, 0.86, 1.43], "O77": [1.57, -1.44, 1.3], "O80": [2.55, -0.57, 0.72], "Si161": [0.58, -2.37, -1.64], "Si150": [0.4, 1.88, 2.23], "O197": [-0.45, -3.15, -0.62], "O219": [-0.95, 3.0, -0.81], "O113": [1.87, 1.27, 2.57], "O240": [0.51, 3.28, 1.42], "Si143": [3.1, 0.54, 1.87], "O112": [2.09, -2.93, -1.45], "Si168": [0.08, 3.94, 0.02], "O177": [-0.68, 2.11, -3.3], "Si173": [1.93, -2.97, 1.91], "O116": [0.1, -2.67, -3.15]}}, "change of HSE06's formation energy in a cell of twice the area, eV": 0.02, "higher_forms_without_the_electronic_search": {"HSE06": [{"eV_higher": 0.12, "net_spin_moment_mu_B": 0, "new_bonds_angstrom": {"O77–O80": 1.42, "O77–Si143": 1.69, "O77–Zn246": 2.25, "O80–Si173": 1.67, "O97–Zn246": 1.75, "O215–Zn246": 1.76}, "broken_bonds_angstrom": {"O77–Si173": 2.62, "O80–Si143": 2.6}}], "r²SCAN": [{"eV_higher": 0.16, "net_spin_moment_mu_B": 0, "new_bonds_angstrom": {"O77–O80": 1.45, "O77–Si143": 1.69, "O77–Zn246": 2.22, "O80–Si173": 1.67, "O97–Zn246": 1.75, "O215–Zn246": 1.76}, "broken_bonds_angstrom": {"O77–Si173": 2.62, "O80–Si143": 2.62}}, {"eV_higher": 0.39, "net_spin_moment_mu_B": 0, "new_bonds_angstrom": {"In28–O212": 2.32, "Zn52–O188": 2.27, "O77–O97": 1.52, "O77–Zn246": 1.79, "O80–Si173": 1.64, "O215–Zn246": 1.75}, "broken_bonds_angstrom": {"In28–O223": 2.82, "O77–Si173": 5.18}}, {"eV_higher": 0.73, "net_spin_moment_mu_B": 2, "new_bonds_angstrom": {"O77–Zn246": 1.85, "O80–Zn246": 1.87, "O97–Zn246": 1.8, "O215–Zn246": 1.82}}, {"eV_higher": 0.78, "net_spin_moment_mu_B": 0, "new_bonds_angstrom": {"O77–O215": 1.53, "O77–Zn246": 1.8, "O80–Si173": 1.65, "O97–Zn246": 1.76}, "broken_bonds_angstrom": {"O77–Si173": 3.72}}, {"eV_higher": 1.01, "net_spin_moment_mu_B": 0, "new_bonds_angstrom": {"O77–Zn246": 1.85, "O80–Zn246": 1.82, "O97–Zn246": 1.8, "O215–Zn246": 1.85}}]}}, {"charge": "−1", "formation_energy_eV": {"HSE06": 11.36, "HISS": 12.51, "r²SCAN": 10.05}, "in_HSE06": {"net_spin_moment_mu_B": 1, "atoms": [{"atom": "Zn246", "bonds_angstrom": {"O97": 1.83, "O77": 1.872, "O215": 1.891, "O80": 1.899}, "bond_angles_degrees": [82.7, 103.2, 107.6, 117.4, 120.0, 120.1], "iao_charge": 1.59}, {"atom": "O215", "bonds_angstrom": {"Si150": 1.61, "Zn246": 1.891}, "bond_angles_degrees": [129.7], "iao_charge": -0.86, "iao_charge_in_the_clean_stack": -0.92}, {"atom": "O80", "bonds_angstrom": {"Si143": 1.619, "Zn246": 1.899}, "bond_angles_degrees": [122.9], "iao_charge": -0.87, "iao_charge_in_the_clean_stack": -0.93}], "new_bonds_angstrom": {"O77–Zn246": 1.87, "O80–Zn246": 1.9, "O97–Zn246": 1.83, "O215–Zn246": 1.89}, "largest_move_of_a_host_atom_angstrom": {"within 5 Å": 0.69, "beyond": 0.22}, "hirshfeld_spins": {"O215": 0.43, "O80": 0.4, "Zn246": 0.07}, "hyperfine_couplings_MHz": [{"atom": "O215", "isotope": "O-17", "isotropic": -25.5, "principal_values": [-179.4, 51.2, 51.8]}, {"atom": "O80", "isotope": "O-17", "isotropic": -30.9, "principal_values": [-174.8, 40.5, 41.7]}, {"atom": "Zn246", "isotope": "Zn-67", "isotropic": -56.8, "principal_values": [-75.3, -51.7, -43.4]}, {"atom": "Si143", "isotope": "Si-29", "isotropic": 19.9, "principal_values": [18.8, 19.7, 21.2]}], "localised_orbitals": [{"eV": 1.11, "spin": "up", "filling": 1.0, "share_on_the_near_atoms": 0.9, "largest_shares": {"O77": 0.45, "O97": 0.25, "Zn246": 0.1}}, {"eV": 1.13, "spin": "down", "filling": 1.0, "share_on_the_near_atoms": 0.9, "largest_shares": {"O77": 0.44, "O97": 0.25, "Zn246": 0.1}}, {"eV": 2.96, "spin": "down", "filling": 0.0, "share_on_the_near_atoms": 0.94, "largest_shares": {"O215": 0.41, "O80": 0.38, "Zn246": 0.09}}], "included_correction_for_periodic_images_eV": 0.16, "near_atoms_angstrom": {"Zn246": [1.12, -0.5, 0.43], "O97": [0.34, -0.89, -1.18], "O215": [0.2, 0.59, 1.68], "O80": [2.42, 0.88, 0.55], "Si161": [0.49, -2.4, -1.57], "O77": [1.9, -1.91, 1.37], "Si150": [0.65, 1.97, 2.37], "O219": [-1.07, 2.9, -0.87], "O197": [-0.5, -3.36, -0.68], "O240": [0.31, 3.23, 1.43], "Si168": [-0.08, 3.85, 0.0], "O112": [2.02, -2.98, -1.51], "Si143": [3.26, 1.18, 1.9], "O116": [0.03, -2.52, -3.13], "O177": [-0.68, 2.12, -3.36], "O113": [2.2, 1.93, 2.89], "Si173": [1.84, -3.34, 1.96]}}, "change of HSE06's formation energy in a cell of twice the area, eV": -0.03, "higher_forms_without_the_electronic_search": {"r²SCAN": [{"eV_higher": 0.1, "net_spin_moment_mu_B": 1, "new_bonds_angstrom": {"O77–Zn246": 1.98, "O80–Zn246": 2.07, "O97–Zn246": 1.82, "O215–Zn246": 1.84}}]}}, {"charge": "−2", "formation_energy_eV": {"HSE06": 13.86, "HISS": 15.41, "r²SCAN": 11.98}, "in_HSE06": {"net_spin_moment_mu_B": 0, "atoms": [{"atom": "Zn246", "bonds_angstrom": {"O97": 1.881, "O215": 1.9, "O77": 1.933, "O80": 1.938}, "bond_angles_degrees": [97.9, 107.5, 109.4, 111.6, 113.0, 115.8], "iao_charge": 1.54}], "new_bonds_angstrom": {"O77–Zn246": 1.93, "O80–Zn246": 1.94, "O97–Zn246": 1.88, "O215–Zn246": 1.9}, "largest_move_of_a_host_atom_angstrom": {"within 5 Å": 0.53, "beyond": 0.22}, "localised_orbitals": [{"eV": 2.07, "spin": "both", "filling": 1.0, "share_on_the_near_atoms": 0.93, "largest_shares": {"O77": 0.32, "O215": 0.31, "O97": 0.1, "O80": 0.05}}, {"eV": 2.15, "spin": "both", "filling": 1.0, "share_on_the_near_atoms": 0.93, "largest_shares": {"O80": 0.61, "O77": 0.1}}, {"eV": 2.32, "spin": "both", "filling": 1.0, "share_on_the_near_atoms": 0.94, "largest_shares": {"O215": 0.38, "O97": 0.2, "O77": 0.14, "Zn246": 0.14}}, {"eV": 2.49, "spin": "both", "filling": 1.0, "share_on_the_near_atoms": 0.94, "largest_shares": {"O80": 0.28, "O215": 0.21, "Zn246": 0.16, "O97": 0.15}}], "included_correction_for_periodic_images_eV": 0.64, "near_atoms_angstrom": {"Zn246": [1.0, -0.31, 0.4], "O97": [0.35, -0.81, -1.29], "O215": [-0.18, 0.73, 1.46], "O77": [1.45, -1.89, 1.41], "O80": [2.77, 0.48, 0.32], "Si161": [0.5, -2.34, -1.55], "Si150": [0.5, 1.9, 2.23], "O219": [-1.13, 2.93, -0.87], "O197": [-0.47, -3.3, -0.64], "O240": [0.25, 3.33, 1.46], "O113": [2.09, 1.73, 2.59], "Si143": [3.25, 1.02, 1.7], "O112": [2.03, -2.95, -1.49], "Si168": [-0.13, 3.88, 0.01], "O116": [0.03, -2.57, -3.11], "O177": [-0.71, 2.14, -3.36], "Si173": [1.73, -3.3, 1.95]}}, "change of HSE06's formation energy in a cell of twice the area, eV": 0.06}], "to_add_to_HSE06's_formation_energies_eV": {"with Si from amorphous SiO₂ that is in equilibrium with the element O": -8.58}, "charges_tried_and_not_held": {"r²SCAN": {"+4": "a hole lay in the stack's own filled states, wholly or in part", "+3": "the charge or a change of bonds went elsewhere in the stack", "+2": "a hole lay in the stack's own filled states, wholly or in part", "+1": "the charge or a change of bonds went elsewhere in the stack"}}, "agreement_of_the_functionals": {"formation_energies_of_one_sign": "3 of 3"}, "run_times": ["r²SCAN relaxation in our DFT code, 29 runs (245 atoms): 102 to 1,498 s each on 16 vCPUs (AMD EPYC, AMD EPYC 9755, Intel Xeon, Intel Xeon 6975P-C, Intel Xeon Platinum 8259CL).", "search of the defect's forms with the learned potential PET-MAD, 2 runs (245 atoms): 388 to 398 s each on 16 vCPUs (Intel Xeon).", "r²SCAN single point with a search for lower states in our DFT code, 4 runs (245 atoms): 126 to 770 s each on 16 vCPUs (AMD EPYC, Intel Xeon).", "r²SCAN rough single points on the proposed forms in our DFT code, 7 runs (245 atoms): 58 to 360 s each on 16 vCPUs (AMD EPYC, Intel Xeon).", "relaxations with a learned potential, and not DFT, 6 runs (245 atoms): 8 to 14 s each on one shared H100.", "HSE06 relaxation in our DFT code (245 atoms): 22 s on one H200.", "HSE06 single point with a search for lower states in our DFT code (245 atoms): 39 s on one H200.", "HSE06 relaxation in our DFT code, 3 runs (245 atoms): 582 to 901 s each on 16 vCPUs (Intel Xeon, Intel Xeon 6975P-C).", "HSE06 relaxation in our DFT code, 2 runs (245 atoms): 1,087 to 1,708 s each on 32 vCPUs (AMD EPYC, Intel Xeon).", "HSE06 single point with a search for lower states in our DFT code, 6 runs (245 atoms): 799 to 7,836 s each on 32 vCPUs (AMD EPYC, Intel Xeon).", "HISS single point with a search for lower states in our DFT code, 3 runs (245 atoms): 740 to 2,040 s each on 32 vCPUs (AMD EPYC, Intel Xeon).", "HISS single point with a search for lower states in our DFT code (245 atoms): 61 s on one H200.", "TASK single point with a search for lower states in our DFT code, 4 runs (245 atoms): 119 to 370 s each on 16 vCPUs (AMD EPYC, Intel Xeon).", "HSE06 relaxation in our DFT code, 4 runs (490 atoms): 27 to 119 s each on one H100."]}